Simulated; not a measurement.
{"formula": "Ba3YPt2O9", "space_group": "P-3m1", "property": "relaxed structure and formation energy", "method": {"name": "r²SCAN", "program": "our DFT code", "known_error": "On oxides and halides in our tests, it missed measured formation enthalpies by 0.07 eV per atom and volumes by 1% on average. Its competing phases and elements may have used any of our builds. Put on one zero, their energies agreed within 0.13 meV per atom in nine of ten, but about one magnetic run in fifty ended in another state."}, "notes": ["A learned potential took the relaxation's first steps, and DFT finished it. No distortion of lower symmetry was looked for, except any that an order of spins or orbitals brings, so the crystal may be unstable against one.", "The values with spin–orbit coupling rest on a further run, with no atom moved and the spins started along c. All the others leave it out. In our tests on six compounds, our DFT code and VASP differed by 0.01 eV per atom on average in the coupling's effect on the formation energy.", "The hull is built from a list of measured and predicted phases of these elements, in the same method. Most of those were relaxed by a learned potential and then loosely by DFT, which in a few left the potential's cell as it was.", "In our tests the cohesive energies of 22 transition metals missed by 0.4 eV per atom on average, and a compound carries its elements' errors in proportion.", "The states at the Fermi level are averaged over about 0.1 eV.", "A label such as Ba1 counts that element's sites, in the structure's order.", "The formation energy is relative to bcc Ba, hcp Y (ferromagnetic in r²SCAN, unlike the real metal; the moments lower that metal by about 40 meV per Y atom), fcc Pt and O₂ molecules.", "Our list of phases has no other structure of this formula, so none was compared.", "Without a U, r²SCAN can turn an insulating oxide or halide with moments into a metal.", "r²SCAN can give a metal moments that are too large, or that the real one lacks, and can choose the wrong order."], "caution": "Some of these results are doubtful; see the notes after them.", "values": {"formation_energy_eV_per_atom": -2.201, "energy_above_hull_meV_per_atom": 49, "cohesive_energy_eV_per_atom": 5.35, "band_gap_eV": 0.0, "states_at_fermi_level_per_eV_per_atom": 0.56, "unenhanced_sommerfeld_coefficient_mJ_per_K2_per_mol_of_atoms": 1.31, "density_g_per_cm3": 8.09, "volume_Å3_per_atom": 14.17, "magnetic_order": "ferromagnetic", "kind_of_order_is_decided_in_this_method": true, "net_moment_μB_per_formula_unit": 1.0, "formation_energy_with_spin_orbit_eV_per_atom": -2.228, "band_gap_with_spin_orbit_eV": 0.0, "dimensions_of_bonding": 3, "is_polar": false, "nearest_neighbours_Å": {"Pt–O": 1.96, "Y–O": 2.2, "Ba–O": 2.86}, "neighbours": {"Ba1": "12 O (6 at 2.91 and 6 at 2.92 Å) [BaO₁₂ cuboctahedron]", "Ba2": "12 O (3 at 2.86, 6 at 2.92 and 3 at 3.03 Å) [BaO₁₂ cuboctahedron]", "Y": "6 O at 2.20 Å [YO₆ octahedron]", "Pt": "6 O (3 at 1.96 and 3 at 2.05 Å) [PtO₆ octahedron]", "O1": "2 Pt at 2.05 Å (180° apart) and 4 Ba (2 at 2.86 and 2 at 2.92 Å)", "O2": "1 Pt at 1.96 Å, 1 Y at 2.20 Å and 4 Ba (1 at 2.91, 2 at 2.92 and 1 at 3.03 Å)"}, "shortest_distances_of_other_pairs_Å": {"Ba–Pt": 3.48, "Ba–Y": 3.6}, "lowest_mixture_of_other_formulas": [{"formula": "Ba2YPtO6", "space_group": "Fm-3m", "share_of_atoms": 0.667, "formation_energy_eV_per_atom": -2.507, "structure_is_by_analogy": true}, {"formula": "BaPtO3", "space_group": "P6_3cm", "share_of_atoms": 0.333, "formation_energy_eV_per_atom": -1.738, "structure_is_by_analogy": true}], "energy_above_that_mixture_meV_per_atom": 49}, "structure": {"cell": {"a": 5.841, "c": 7.192}, "sites": [["Ba", "1a", 0, 0, 0], ["Ba", "2d", "1/3", "2/3", 0.3204], ["Y", "1b", 0, 0, 0.5], ["Pt", "2d", "1/3", "2/3", 0.8372], ["O", "3e", 0.5, 0, 0], ["O", "6i", 0.1759, 0.8241, 0.6791]], "relaxed_in": "r²SCAN", "before_relaxation": {"source": "a calculated one from the Alexandria database", "space_group": "P-3m1", "cell": {"a": 5.914, "c": 7.29}, "sites": [["Ba", "1a", 0, 0, 0], ["Ba", "2d", "1/3", "2/3", 0.3185], ["Y", "1b", 0, 0, 0.5], ["Pt", "2d", "1/3", "2/3", 0.8363], ["O", "3e", 0.5, 0, 0], ["O", "6i", 0.1753, 0.8247, 0.6786]]}}, "notes_on_the_results": {"notes": ["Through its 12 O, Ba1 shares faces with 6 Ba, 2 Y and 6 Pt, and corners with 12 Ba. Through its 12 O, Ba2 shares faces with 6 Ba, 3 Y and 5 Pt, and corners with 12 Ba. Through its 6 O, Y shares faces with 8 Ba, and corners with 6 Pt. Through its 6 O, Pt shares faces with 8 Ba, and corners with 3 Y and 3 Pt (Pt–O–Pt 180°).", "The Pt ions lie on a symmetry axis and, by a rough count from the net moment, may have their d level partly filled. Uniform strains that split it led to no clearly lower state, but no run started from a Jahn–Teller distortion that alternates from ion to ion. So r²SCAN could have missed a gap that needs such a distortion, or an order of the orbitals or charges.", "Its Fermi level lies about 0.2 eV below a gap of about 1.1 eV, with 1 hole between them for every 15 atoms.", "Its states at the Fermi level have no value with spin–orbit coupling, since the ground state and the further runs with it and without it don't all have the same net moment, which may or may not be the coupling's doing.", "The moments vanish in a run with spin–orbit coupling, so the magnetic order that is given may exist only without it."]}, "run_times": {"relaxation_and_ground_state": ["The learned potential PET-MAD, first guess at the structure, which DFT may not use (15 atoms): 12 s on 4 vCPUs (AMD EPYC).", "Our DFT code, r²SCAN single point, 10 runs (15 atoms): from 8 s (100 k-points, light settings) to 32 s (72 k-points, spin-polarised, light settings) on 4 vCPUs (AMD EPYC), summing to 3.0 min.", "Our DFT code, r²SCAN single point, 9 runs (spin-polarised): from 11 s (30 atoms, 50 k-points, light settings) to 28 s (30 atoms, 243 k-points) on 16 vCPUs (AMD EPYC), summing to 3.2 min.", "Our DFT code, r²SCAN relaxation (15 atoms, 240 k-points, spin-polarised, 5 steps): 19 s on 16 vCPUs (AMD EPYC).", "Our DFT code, r²SCAN single point with band energies, 2 runs (15 atoms, 486 k-points, spin-polarised): 15 s (bands at 3 k-points) and 24 s (bands at 117 k-points) on 16 vCPUs (AMD EPYC).", "Our DFT code, r²SCAN single point with density of states (15 atoms, 100 k-points, 800-point k-mesh for the density of states, spin-polarised): 19 s on 16 vCPUs (AMD EPYC).", "Our DFT code, r²SCAN+SOC single point with density of states, 2 runs (15 atoms, 100 k-points, 800-point k-mesh for the density of states): 35 to 46 s each on 16 vCPUs (AMD EPYC).", "Our DFT code, r²SCAN+SOC single point with density of states (15 atoms, 100 k-points, 800-point k-mesh for the density of states): 4.2 min on 16 vCPUs (AMD EPYC).", "Together these used 2.9 vCPU-hours."]}}